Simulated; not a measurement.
{"formula": "Ba4RhAuZn2", "space_group": "P-6m2", "property": "optical response and colour of a metal", "method": {"name": "r²SCAN+rVV10", "program": "dft", "known_error": "In our tests on 21 metals, its reflectance near 633 nm missed the measured one by 4 percentage points in the median, but by 19 to 28 in copper, TiN and AuAl₂, and in an earlier test by 38 in VN."}, "notes": ["The spectrum is that of independent particles, without local fields or spin–orbit coupling. The free electrons' damping isn't calculated, but taken as 0.1 eV. The transitions between bands are smeared by 0.1 eV, and their lifetimes, which would smooth peaks and dips, are left out.", "A reflectance is a flat surface's at normal incidence, and the colour is that of its mirror reflection in daylight. They and ε are means over polarisations. The film is free-standing and has that mean ε, and the sunlight is AM1.5G. The sphere is far smaller than the wavelength, and a value for a range is a mean over photon energy. The dip is the lowest clear local minimum from 390 to 750 nm, and its place is only rough.", "Local fields would change ε most for light polarised perpendicular to its layers.", "The lowest plasmon is taken as the first energy at which ε₁ rises through zero with an ε₂ under 2, or under 5 if that zero is sharp. The strongest peak of energy loss can lie far higher."], "structure": {"cell": {"a": 4.529, "c": 16.898}, "sites": [["Ba", "2g", 0, 0, 0.3726], ["Ba", "2h", "1/3", "2/3", 0.1212], ["Rh", "1e", "2/3", "1/3", 0], ["Au", "1f", "2/3", "1/3", 0.5], ["Zn", "1a", 0, 0, 0], ["Zn", "1d", "1/3", "2/3", 0.5]], "relaxed_in": "r²SCAN+rVV10", "starting_structure": "a calculated one from the Open Quantum Materials Database"}, "values": {"unscreened_plasma_energy_of_free_electrons_eV": 2.15, "least_unscreened_plasma_energy_over_polarisations_eV": 2.08, "polarisation_of_plasmon_and_onset": "none, as they are those of the mean ε", "lowest_plasmon_eV": 4.39, "interband_onset_eV": null, "width_of_clear_window_above_plasmon_eV": 0.0, "reflectance_percent": {"450 nm": 49, "550 nm": 48, "633 nm": 52, "650 nm": 53}, "permittivity_at_633_nm": {"ε1": -4.2, "ε2": 10}, "dip_in_reflectance": {"wavelength_nm": 430, "reflectance_percent": 46}, "interband_ε2": {"0.5 eV": 62, "0.75 eV": 34, "1 eV": 25, "1.25 eV": 28, "1.5 eV": 15, "2 eV": 9.8, "3 eV": 5.4, "5 eV": 2.9}, "plasmonic_quality_−ε1/ε2_at_633_nm": 0.41, "colour_CIELAB": {"L*": 76, "a*": -1, "b*": 0, "C*": 1}, "sunlight_absorbed_by_an_opaque_piece_percent": 43, "daylight_through_a_10_nm_film_percent": 40, "width_of_hyperbolic_range_eV": 0.0, "absorption_of_a_small_sphere_in_water_um2_per_um3": {"400 to 700 nm": 32, "700 to 1350 nm": 8.5}, "mean_interband_ε2_from_800_to_2500_nm": 29}, "ground_state": {"method": "r²SCAN+rVV10", "program": "dft", "energy_above_hull_meV_per_atom": 18, "magnetic_order": "none"}, "notes_on_the_results": {"notes": ["The free electrons' plasma energy is 2.15 eV (2.2 across c and 2.1 along c). With the transitions between bands, the lowest plasmon lies at 4.39 eV, where the mean ε₁ rises through zero and ε₂, with the free electrons' part, is 1.7. By axis, the lowest plasmons are: 4.57 eV across c and 7.45 eV (a zero at 2.70 eV is too damped) along c.", "Up to 8 eV, the mean ε₂ of the transitions between bands has a local peak of 3.7 at 5.2 eV. It is already over 1 at 0.3 eV, the lowest energy that is looked at, so no onset is given. It is over 1 at the plasmon, so no clear window, in which it would stay under 1, opens there.", "At 633 nm, by axis, ε is −5.9 + 11i across c and −0.64 + 8.0i along c. Depending on the polarisation, it reflects 58% across c and 40% along c, a contrast of 17 points by the unrounded values.", "Between 0.5 and 5 eV, a small sphere of it in water absorbs with its most prominent peak at 3.92 eV, where its cross-section for each volume is 114 μm² per μm³ and ε is −2.3 + 2.3i for the polarisation that absorbs most. The sphere's plasmon needs ε₁ near −3.5 and a small ε₂.", "From 6.63 eV to 7.45 eV, ε₁ is negative for one polarisation and positive for another, and that is the widest of several such stretches. But to count as hyperbolic it has to be larger in size than ε₂ in both, and no such range is 0.05 eV wide. Within that stretch it comes nearest at 7.36 eV, where ε is 0.18 + 1.4i across c and −0.20 + 1.5i along c."]}, "run_times": {"this_property": ["r²SCAN+rVV10 single point with independent-particle optics (8 atoms, 300 k-points, 105 empty bands, k·p interpolation between the k-points): 29 min on 4 vCPUs (AMD EPYC)."]}}